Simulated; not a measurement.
{"series": "Loss of NMe2 from M(NtBu)(NMe2)3 as a radical, in the gas", "what_changes": "the central atom, M", "about": "These values are gathered from the members' own records, and the series may have further members that aren't given here. A pair of members is compared in the methods that have both. The methods disagree on it if two put it in opposite orders, each by more than any stated margin, and it's otherwise too close to tell if one is within that margin. Signs are counted likewise. A percentage is null where the mean size is within the margin. Agreement between methods doesn't show that they're right.", "quantities": [{"quantity": "the reaction's enthalpy at 298 K, in kJ/mol", "methods_and_checks": ["Single points, in Gaussian bases, on PBE0-D3(BJ) structures, with shared vibrational and spin–orbit terms. CCSD(T) is in a triple-zeta basis, with MP2's correction to quadruple zeta. A member may never have been made. The check that follows covers only the members that are marked as within it. On 30 measured transition metals' bond enthalpies (nearly all to F, Cl or methyl, and none of them to Zr or Hf), ωB97M-V is off by a mean of 18 kJ/mol (4.8%), and passes the marks that were set beforehand."], "members": [{"member": "V(NtBu)(NMe2)3", "note": "ωB97M-V's reaction energy is 42 kJ/mol below CCSD(T)'s 321 (both electronic), so the main value is unsure. Its own record has more doubts.", "ωB97M-V": 266.9, "PBE0-D3(BJ)": 268.6, "r²SCAN-D4": 286.8, "ωB97M(2)": 322.4, "CCSD(T)": 308.8}, {"member": "Nb(NtBu)(NMe2)3", "ωB97M-V": 347.4, "PBE0-D3(BJ)": 338.8, "r²SCAN-D4": 328.3, "ωB97M(2)": 357.0, "CCSD(T)": 354.3}, {"member": "Ta(NtBu)(NMe2)3", "ωB97M-V": 381.2, "PBE0-D3(BJ)": 369.6, "r²SCAN-D4": 357.1, "ωB97M(2)": 390.6}], "agreement": {"margin": 4.0, "all methods": {"on_each_member's_sign": {"agree": 3, "disagree": 0}, "on_each_pair's_order": {"agree": 3, "disagree": 0}}, "PBE0-D3(BJ) against ωB97M-V": {"on_each_member's_sign": {"agree": 3, "disagree": 0}, "on_each_pair's_order": {"agree": 3, "disagree": 0}, "mean_difference": -6.17, "mean_absolute_difference_as_percent_of_the_mean_size": 2.2, "mean_absolute_difference_in_changes_between_members_as_percent_of_their_mean_size": 11.6}, "r²SCAN-D4 against ωB97M-V": {"on_each_member's_sign": {"agree": 3, "disagree": 0}, "on_each_pair's_order": {"agree": 3, "disagree": 0}, "mean_difference": -7.77, "mean_absolute_difference_as_percent_of_the_mean_size": 6.3, "mean_absolute_difference_in_changes_between_members_as_percent_of_their_mean_size": 38.5}, "ωB97M(2) against ωB97M-V": {"on_each_member's_sign": {"agree": 3, "disagree": 0}, "on_each_pair's_order": {"agree": 3, "disagree": 0}, "mean_difference": 24.8, "mean_absolute_difference_as_percent_of_the_mean_size": 7.5, "mean_absolute_difference_in_changes_between_members_as_percent_of_their_mean_size": 40.3}, "CCSD(T) against ωB97M-V": {"on_each_member's_sign": {"agree": 2, "disagree": 0}, "on_each_pair's_order": {"agree": 1, "disagree": 0}, "mean_difference": 24.4, "mean_absolute_difference_as_percent_of_the_mean_size": 7.9, "mean_absolute_difference_in_changes_between_members_as_percent_of_their_mean_size": 43.5}}}, {"quantity": "the length of the bond that breaks, in Å", "methods_and_checks": ["Relaxed in PBE0-D3(BJ), in the DFT code. On 33 measured gas-phase bond lengths, PBE0-D3(BJ) is off by a mean of 0.009 Å (0.5%), and passes the marks that were set beforehand."], "members": [{"member": "V(NtBu)(NMe2)3", "PBE0-D3(BJ)": 1.873}, {"member": "Nb(NtBu)(NMe2)3", "PBE0-D3(BJ)": 2.001}, {"member": "Ta(NtBu)(NMe2)3", "PBE0-D3(BJ)": 1.995}]}]}